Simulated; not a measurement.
{"formula": "ScMgPd14", "space_group": "P4/mmm", "property": "plasma frequency and Fermi velocity", "method": {"name": "r²SCAN", "program": "The DFT code and BoltzTraP2 26.3.1", "known_error": "In our tests on 28 metals, its plasma frequencies missed the measured ones by 13% in the median and were mostly too high, most of all in the magnets Fe and FeSn, at 1.7 and 2.6 times the measured."}, "notes": ["The sums over the Fermi surface are at 300 K, without spin–orbit coupling. The plasma frequency is Drude's, unscreened. All electrons are taken to have one mean free path λ, which isn't calculated. Correlations that make electrons heavier are left out."], "caution": "Some of these results are doubtful; see the notes after them.", "values": {"plasma_frequency_eV": 4.39, "rms_fermi_velocity_1e5_m_per_s": 3.43, "resistivity_times_mean_free_path_1e-16_ohm_m2": 10.5, "lowest_plasma_frequency_eV": 3.8, "highest_plasma_frequency_eV": 4.66, "resistivity_times_mean_free_path_along_best_axis_1e-16_ohm_m2": 9.64, "resistivity_times_mean_free_path_along_worst_axis_1e-16_ohm_m2": 12.8}, "structure": {"cell": {"a": 5.548, "c": 7.887}, "sites": [["Sc", "1a", 0, 0, 0], ["Mg", "1c", 0.5, 0.5, 0], ["Pd", "1b", 0, 0, 0.5], ["Pd", "1d", 0.5, 0.5, 0.5], ["Pd", "2e", 0, 0.5, 0.5], ["Pd", "2f", 0, 0.5, 0], ["Pd", "8r", 0.2498, 0.2498, 0.2493]], "relaxed_in": "r²SCAN", "starting_structure": "a calculated one from the Alexandria database"}, "ground_state": {"method": "r²SCAN", "program": "dft", "energy_above_hull_meV_per_atom": 18, "magnetic_order": "none"}, "notes_on_the_results": {"notes": ["The plasma frequency is 4.66 eV in the ab plane and 3.80 along c, with a root mean square of 4.39. On their own k-mesh, these sums have 0.95 states per eV and atom at the Fermi level.", "The resistivity times λ is 9.64 × 10⁻¹⁶ Ω m² in the ab plane and 12.8 along c, with a harmonic mean of 10.5.", "A check of the slopes at some points suggests that the interpolation makes the plasma frequency about 4% too low."]}, "run_times": {"this_property": ["r²SCAN single point with band energies, 38 runs (16 atoms, 245 k-points): from 11 s (bands at 40 k-points) to 99 s (bands at 320 k-points) on 16 vCPUs (Intel Xeon), summing to 29 min.", "BoltzTraP2, band interpolation and Boltzmann transport, 5 runs (16 atoms, 16 bands): from 5 s (40 irreducible k-points) to 20 s (1,404 irreducible k-points) on 4 vCPUs (AMD EPYC), summing to 52 s.", "BoltzTraP2, band interpolation and Boltzmann transport, 2 runs (16 atoms, 16 bands): 70 s (3,600 irreducible k-points) and 9.3 min (9,826 irreducible k-points) on 32 vCPUs (AMD EPYC).", "Together these used 13 vCPU-hours."]}}